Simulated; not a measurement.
{"formula": "Ba4NTe2", "space_group": "I4/mmm", "property": "orbital make-up of the electronic states", "method": {"name": "r²SCAN+rVV10, with Löwdin's projections of the states", "program": "our DFT code", "known_error": "In our tests on 61 crystals, our DFT code and VASP agreed within 0.05 eV on a centre and 1 point on a share nine times in ten, but another choice of orbitals often changes a share by 10 to 60% of itself, and typically moves a centre by 0.1 eV, or by 0.3 for an early metal's d and 0.7 for a metal's p."}, "notes": ["Our DFT code projects the states on free atoms' orbitals, made orthogonal by Löwdin's method, and our own script averages over energy, so counts and shares are approximate.", "A shell's centre is the mean energy of the middle 80% of its filled states, over all its element's atoms, and its marks are the means around their 10% and 90% points. Its count includes its share of the bonds, so a formally empty shell has one too.", "What a shell has below the lowest energy that is counted, as in the 2s bands of N, O and F, is left out, so its count can be short.", "Energies are from the Fermi level, and states are counted down to −12 eV, or −17 for Ba 5p and Te 5s. A shell may have gaps between its marks, so its centre is a mean and needn't be a level. Weight in a distant band can pull a mark far out, and the centre too.", "Densities of states are of both spins, and are converged to about 5%, except beside narrow peaks and in dips. Those at the Fermi level are averaged over about 0.1 eV, so beside a steep edge they take in its tail.", "The rest of the states lies in shells that aren't named, such as most elements' outer s, or in no orbital, as between the atoms. Most metals' empty p shells aren't projected on, so their neighbours' counts and shares take in part of that weight.", "The empty d shell of Ba is projected on for the shares, and not for the counts.", "The d shell of Ba is wide enough to take in part of the neighbours' states, so its weight at the Fermi level can be too high.", "These states are calculated without spin–orbit coupling, which would split Ba 5p and Te 5p."], "values": {"filled_shells": {"Ba 5p": {"electrons_per_atom": 6.0, "centre_eV": -14.87, "lower_mark_eV": -15.5, "upper_mark_eV": -13.6}, "N 2p": {"electrons_per_atom": 4.8, "centre_eV": -2.34, "lower_mark_eV": -3.1, "upper_mark_eV": -1.4}, "Te 5s": {"electrons_per_atom": 1.9, "centre_eV": -12.19, "lower_mark_eV": -13.0, "upper_mark_eV": -12.1}, "Te 5p": {"electrons_per_atom": 5.3, "centre_eV": -3.92, "lower_mark_eV": -4.4, "upper_mark_eV": -3.5}}, "states_at_the_fermi_level_per_eV_per_atom": 0.49, "mean_states_per_eV_per_atom_in_ranges_from_the_fermi_level": {"−1.5 to 0 eV": 0.17, "−0.3 to 0 eV": 0.32, "0 to 0.3 eV": 0.88, "0 to 1.5 eV": 1.03}, "shares_at_the_fermi_level_percent": {"Ba 5d": 85, "Te 5p": 4, "N 2p": 1, "Te 5s": 1, "the rest": 10}, "states_at_the_fermi_level_per_eV_per_atom_of_its_element": {"Ba 5d": 0.73, "N 2p": 0.039, "Te 5s": 0.018, "Te 5p": 0.062}}, "structure": {"cell": {"a": 5.403, "c": 17.432}, "sites": [["Ba", "4c", 0, 0.5, 0], ["Ba", "4e", 0, 0, 0.1585], ["N", "2a", 0, 0, 0], ["Te", "4e", 0, 0, 0.3608]], "relaxed_in": "r²SCAN+rVV10", "starting_structure": "a calculated one from the Alexandria database"}, "ground_state": {"method": "r²SCAN+rVV10", "program": "our DFT code", "energy_above_hull_meV_per_atom": 89, "magnetic_order": "none"}, "notes_on_the_results": {"notes": ["Within 1.5 eV of the Fermi level the density of states, per eV and atom and averaged over about 0.1 eV, is highest (1.29) at +0.40 eV. Within 1.5 eV of the Fermi level it is lowest (0.009) at −1.00 eV."]}, "run_times": {"this_property": ["Our DFT code, r²SCAN+rVV10 single point with density of states, 2 runs (7 atoms, 7×7×7 k-mesh, 13×13×13 k-mesh for the density of states): 15 to 42 s each on 16 vCPUs.", "Of these, the runs added for the analysis of the shells (methods run: r²SCAN+rVV10) used 4.0 vCPU-minutes.", "Of these, the runs added for the analysis of the Fermi level (methods run: r²SCAN+rVV10) used 11 vCPU-minutes.", "A calculation may also rest on runs that weren't added for it."]}}